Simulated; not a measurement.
{"formula": "Ni7Si8", "space_group": "P2/m", "property": "surface energy and work function", "of": {"face": "(1 0 -1)", "terminations": ["Ni, with Ni2Si2 at 0.81 Å beneath it as cut", "Ni2Si2, with 2 Si at 0.70 Å beneath it as cut"]}, "method": {"name": "r²SCAN on a slab", "program": "dft", "known_error": "In our r²SCAN tests, work functions were 0.2 eV too low on average and up to 0.7 (37 faces of 16 crystals), and five elements' mean surface energies within 21% of measurement; compounds' are untested."}, "notes": ["The slab has no spin, so any moment that Ni would take up at the face is left out.", "The surface stress is rough: in our test on one face of a metal, it went from 0.8 to 1.9 N/m with the mesh and the thickness.", "The cut breaks 27.5 Ni–Si (2.29 to 2.60 Å), 15.0 Ni–Ni (2.35 to 2.69 Å) and 2.5 Si–Si (2.39 Å) bonds per nm², for the two new faces together.", "The slab's two sides differ, so its energy and stress are their means, and any pair of numbers is in the order of the terminations.", "The slab is bare and stoichiometric. A learned potential (PET-OMat) chose its cut and starting positions, from which r²SCAN relaxed it, with its middle held. A reconstruction may have been missed, and no other thickness was tried."], "structure": {"cell": {"a": 4.695, "b": 3.648, "c": 10.921, "beta": 101.71}, "sites": [["Ni", "1a", 0, 0, 0], ["Ni", "1d", 0.5, 0, 0], ["Ni", "1f", 0, 0.5, 0.5], ["Ni", "2m", 0.3917, 0, 0.2176], ["Ni", "2n", 0.1303, 0.5, 0.2946], ["Si", "2m", 0.1374, 0, 0.8082], ["Si", "2m", 0.2593, 0, 0.4375], ["Si", "2n", 0.2716, 0.5, 0.0788], ["Si", "2n", 0.3486, 0.5, 0.6783]], "relaxed_in": "r²SCAN", "starting_structure": "a guess, made by putting other elements into another crystal's structure, and relaxing or resizing it with learned potentials", "slab": {"atoms": 45, "thickness_A": 13.7, "surface_cell": {"a": 3.65, "b": 10.98, "gamma": 90.0}}}, "values": {"mean_surface_energy_J_per_m2": 1.82, "work_function_eV": [4.41, 4.44], "mean_tensile_surface_stress_averaged_over_directions_N_per_m": 0.7, "outer_atoms_move_out_from_slab_middle_A": [{"Ni": 0.06}, {"Si": {"least": -0.43, "greatest": -0.28}, "Ni": -0.12}]}, "ground_state": {"method": "r²SCAN", "program": "dft", "energy_above_hull_meV_per_atom": 50, "magnetic_order": "none"}, "notes_on_the_results": {"notes": ["Another cut of this face gives 1.81 J/m²."]}, "run_times": {"this_property": ["The learned potential PET-OMat, first guess at the structure, which DFT may not use (15 atoms): 13 s on 4 vCPUs (AMD EPYC).", "The learned potential PET-OMat, screening and relaxations of candidate slabs, 3 runs (at most 112 atoms): from 1.7 min (1 face) to 4.8 min (15 faces) on 16 vCPUs (AMD EPYC), summing to 9.3 min.", "r²SCAN relaxation in a fixed cell, 6 runs (cell with vacuum): from 16 s (15 atoms, 80 k-points, 4 steps) to 4.2 min (90 atoms, 20 k-points, 9 steps) on 16 vCPUs (Intel Xeon), summing to 11 min.", "r²SCAN single point, 11 runs: from 21 s (15 atoms, 180 k-points, cell with vacuum) to 3.6 min (90 atoms, 45 k-points, cell with vacuum) on 16 vCPUs (Intel Xeon), summing to 15 min.", "Together these used 9.3 vCPU-hours.", "These runs were for 6 cuts of its faces together."]}}